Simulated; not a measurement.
{"formula": "RbCaTaS4", "space_group": "P2_1/m", "property": "orbital make-up of the electronic states", "method": {"name": "r²SCAN+rVV10, with Löwdin's projections of the states", "program": "our DFT code", "known_error": "In our tests on 61 crystals, our DFT code and VASP agreed within 0.05 eV on a centre and 1 point on a share nine times in ten, but another choice of orbitals often changes a share by 10 to 60% of itself, and typically moves a centre by 0.1 eV, or by 0.3 for an early metal's d and 0.7 for a metal's p."}, "notes": ["Our DFT code projects the states on free atoms' orbitals, made orthogonal by Löwdin's method, and our own script averages over energy, so counts and shares are approximate.", "A shell's centre is the mean energy of the middle 80% of its filled states, over all its element's atoms, and its marks are the means around their 10% and 90% points. Its count includes its share of the bonds, so a formally empty shell has one too.", "Energies are from the valence-band top, and states are counted down to −17 eV. A shell may have gaps between its marks, so its centre is a mean and needn't be a level. Weight in a distant band can pull a mark far out, and the centre too.", "The shares of the highest filled and the lowest empty state are means over any states that are degenerate with them. Those within 0.3 eV can differ, since a flatter band nearby can outweigh that state.", "The rest of the states lies in shells that aren't named, such as most elements' outer s, or in no orbital, as between the atoms. Most metals' empty p shells aren't projected on, so their neighbours' counts and shares take in part of that weight.", "The empty d shell of Ca is projected on for the shares, and not for the counts.", "The d shell of Ca is wide enough to take in part of the neighbours' states, so its weight in the filled states can be too high.", "These states are calculated without spin–orbit coupling, which would split Rb 4p and Ta 5d.", "The remaining notes are on the crystal's structure and ground state.", "The gap in r²SCAN+rVV10 is typically 20 to 30% too narrow, by our tests."], "structure": {"cell": {"a": 6.726, "b": 6.86, "c": 8.948, "beta": 107.96}, "sites": [["Rb", "2e", 0.2367, 0.25, 0.4389], ["Ca", "2e", 0.2757, 0.25, 0.9504], ["Ta", "2e", 0.7232, 0.25, 0.8264], ["S", "2e", 0.9228, 0.25, 0.6633], ["S", "2e", 0.9312, 0.25, 0.0772], ["S", "4f", 0.5012, 0.0067, 0.2131]], "relaxed_in": "r²SCAN+rVV10", "starting_structure": "a calculated one from the Alexandria database"}, "values": {"filled_shells": {"Rb 4p": {"electrons_per_atom": 6.0, "centre_eV": -9.79, "lower_mark_eV": -9.9, "upper_mark_eV": -9.7}, "Ta 5d": {"electrons_per_atom": 3.7, "centre_eV": null, "lower_mark_eV": null, "upper_mark_eV": -1.6}, "S 3p": {"electrons_per_atom": 4.8, "centre_eV": -1.68, "lower_mark_eV": -3.0, "upper_mark_eV": -0.5}}, "shares_within_0.3_eV_of_the_valence_band_top_percent": {"S 3p": 96, "Ca 3d": 2, "Ta 5d": 1, "the rest": 2}, "shares_within_0.3_eV_of_the_conduction_band_bottom_percent": {"Ta 5d": 58, "S 3p": 20, "Ca 3d": 9, "the rest": 13}, "shares_of_the_highest_filled_state_percent": {"S 3p": 97, "Ca 3d": 1, "the rest": 1}, "shares_of_the_lowest_empty_state_percent": {"Ta 5d": 63, "S 3p": 17, "Ca 3d": 7, "the rest": 13}}, "ground_state": {"method": "r²SCAN+rVV10", "program": "our DFT code", "energy_above_hull_meV_per_atom": 32, "magnetic_order": "none"}, "notes_on_the_results": {"notes": ["Part of Ta 5d lies far down, among the s bands, which pull its lower mark down to −8.6 eV, and can pull its centre too, which comes out at −2.71 eV, so neither is given as a value.", "The highest energy at which Rb 4p holds most of the states is −9.66 eV, and the next band begins 6.15 eV above that."]}, "run_times": {"this_property": ["Our DFT code, r²SCAN+rVV10 single point with density of states, 2 runs (14 atoms, 48 k-points, 504-point k-mesh for the density of states): 30 to 52 s each on 16 vCPUs (Intel Xeon).", "Of these, the runs added for the analysis of the shells (methods run: r²SCAN+rVV10) used 8.0 vCPU-minutes.", "Of these, the runs added for the analysis of the band edges (methods run: r²SCAN+rVV10) used 14 vCPU-minutes.", "A calculation may also rest on runs that weren't added for it."]}}